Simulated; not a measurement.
{"formula": "Eu6PoO12", "space_group": "R-3", "property": "magnetic ground state among collinear orders", "method": {"name": "r²SCAN", "program": "dft", "known_error": "On compounds whose moments are Eu's in our tests, it told rightly whether a magnet has a net moment or is an antiferromagnet in 40 of 65, gave a net moment to 25 of the 51 antiferromagnets, and gave moments to all 6 that have no magnetic order."}, "notes": ["The moments are spins alone, and a site's is that within a sphere whose radius is about 0.4 of its atom's shortest bond.", "A label such as O1 counts that element's sites, in the structure's order.", "The values with spin–orbit coupling rest on a further run, with no atom moved and the spins started along c. All the others leave it out.", "Nearly all the compounds of Po from which the hull is built are copies of like elements' compounds, so a missing competing phase is likelier than usual.", "r²SCAN puts Eu's filled 4f levels too high, which narrows the gap of a compound of divalent Eu or closes it, and its volume can be 5% too small. It also binds trivalent Eu too weakly, by about 0.6 eV for each Eu atom beyond its usual error, in our test against measurement.", "Beside the open 4f shell of trivalent Ce, Eu or Yb, the gap in r²SCAN usually opens at the 4f levels, and was 4 to 8 times too narrow in our tests on five oxides."], "caution": "Some of these results are doubtful; see the notes after them.", "structure": {"cell": {"a": 10.035, "c": 9.635}, "sites": [["Eu", "18f", 0.0438, 0.2544, 0.6477], ["Po", "3a", 0, 0, 0], ["O", "18f", 0.0315, 0.2246, 0.4009], ["O", "18f", 0.0453, 0.1937, 0.8893]], "relaxed_in": "r²SCAN", "starting_structure": "a guess, made by putting other elements into another crystal's structure, with its cell estimated from like compounds, by learned potentials and a fit to DFT's volumes"}, "values": {"magnetic_order": "ferromagnetic", "kind_of_order_is_decided_in_this_method": true, "net_moment_μB_per_formula_unit": 36.0, "magnetisation_T": 1.5, "site_moments_μB": {"Eu": 5.95, "O1": -0.15}, "with_spin_orbit": {"sizes_of_spin_moments_μB": {"Eu": 5.91, "O": {"from": 0.02, "to": 0.15}}, "net_spin_moment_μB_per_formula_unit": 35.84}, "without_it_on_the_same_k_points": {"sizes_of_spin_moments_μB": {"Eu": 5.95, "O": {"from": 0.03, "to": 0.15}}, "net_spin_moment_μB_per_formula_unit": 36.0}, "list_of_orders": [{"order": "parallel spins", "energy_meV_per_magnetic_atom": 0}, {"order": "spins opposed in 1/5 of the Eu–Eu pairs at 3.70 Å and half at 3.72 Å", "energy_meV_per_magnetic_atom": 5.5}, {"order": "spins opposed in 27% of the Eu–Eu pairs at 3.70 Å and 1/3 at 3.72 Å", "energy_meV_per_magnetic_atom": 6.7}, {"order": "spins opposed in 2/5 of the Eu–Eu pairs at 3.70 Å and all at 3.72 Å", "energy_meV_per_magnetic_atom": 10.0}, {"order": "spins opposed in all of the Eu–Eu pairs at 3.70 Å and none at 3.72 Å", "energy_meV_per_magnetic_atom": 18.7}]}, "ground_state": {"method": "r²SCAN", "program": "dft", "energy_above_hull_meV_per_atom": 0}, "notes_on_the_results": {"notes": ["By their coarse meshes of k-points, the list's energies can be several meV off.", "Its Eu has a moment of about 6 μB, which marks it as trivalent, or nearly so. The real trivalent ion has no moment in its ground state, since its orbital moment, which is left out here, cancels its spin. r²SCAN also puts its one empty majority-spin 4f level at or just above the Fermi level, which closes any real gap or makes it far too narrow.", "This is the lowest state found from ten collinear starts. The list's distances and energies, per Eu, are from rougher runs with fewer k-points, on the structure relaxed from parallel spins. With the full k-points, and relaxed only where that promised a gain, the best other state of short period (spins opposed in 27% of the pairs at 3.70 Å and 1/3 at 3.72 Å) lies 6.7 meV per Eu higher. An order that turns over less often, as with two layers up and two down, or unevenly, as with one spin in four, lies closer to parallel spins, at +5.5 meV per Eu with the full k-points, but isn't counted as the best other state. The list leaves out further states, from +10.1 up."]}}